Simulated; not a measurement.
{"formula": "Sc2Pd2In", "space_group": "Immm", "property": "orbital make-up of the electronic states", "method": {"name": "r²SCAN, with Löwdin's projections of the states", "program": "our DFT code", "known_error": "In our tests on 61 crystals, our DFT code and VASP agreed within 0.05 eV on a centre and 1 point on a share nine times in ten, but another choice of orbitals often changes a share by 10 to 60% of itself, and typically moves a centre by 0.1 eV, or by 0.3 for an early metal's d and 0.7 for a metal's p."}, "notes": ["Our DFT code projects the states on free atoms' orbitals, made orthogonal by Löwdin's method, and our own script averages over energy, so counts and shares are approximate.", "A shell's centre is the mean energy of the middle 80% of its filled states, over all its element's atoms, and its marks are the means around their 10% and 90% points. Its count includes its share of the bonds, so a formally empty shell has one too.", "Energies are from the Fermi level, and states are counted down to −12 eV, or −17 for Sc 3d, In 5s and In 5p. A shell may have gaps between its marks, so its centre is a mean and needn't be a level. Weight in a distant band can pull a mark far out, and the centre too.", "Densities of states are of both spins, and are converged to about 5%, except beside narrow peaks and in dips. Those at the Fermi level are averaged over about 0.1 eV, so beside a steep edge they take in its tail.", "The rest of the states lies in shells that aren't named, such as most elements' outer s, or in no orbital, as between the atoms. Most metals' empty p shells aren't projected on, so their neighbours' counts and shares take in part of that weight.", "The d shell of Sc is wide enough to take in part of the neighbours' states, so its weight in the filled states and at the Fermi level can be too high.", "These states are calculated without spin–orbit coupling, which would split In 5p."], "caution": "The crystal's structure or ground state is in some doubt; see the notes after the results.", "structure": {"cell": {"a": 4.537, "b": 5.646, "c": 7.539}, "sites": [["Sc", "4i", 0, 0, 0.2978], ["Pd", "4g", 0, 0.2707, 0], ["In", "2b", 0, 0.5, 0.5]], "relaxed_in": "r²SCAN", "starting_structure": "a calculated one from the Alexandria database"}, "values": {"filled_shells": {"Sc 3d": {"electrons_per_atom": 1.7, "centre_eV": -2.14, "lower_mark_eV": -4.8, "upper_mark_eV": -0.3}, "Pd 4d": {"electrons_per_atom": 9.3, "centre_eV": -3.68, "lower_mark_eV": -4.7, "upper_mark_eV": -2.4}, "In 5s": {"electrons_per_atom": 1.2, "centre_eV": -6.22, "lower_mark_eV": -7.6, "upper_mark_eV": -2.0}, "In 5p": {"electrons_per_atom": 2.7, "centre_eV": -2.58, "lower_mark_eV": -5.0, "upper_mark_eV": -0.4}}, "states_at_the_fermi_level_per_eV_per_atom": 0.57, "mean_states_per_eV_per_atom_in_ranges_from_the_fermi_level": {"−1.5 to 0 eV": 0.51, "−0.3 to 0 eV": 0.54, "0 to 0.3 eV": 0.56, "0 to 1.5 eV": 0.93}, "shares_at_the_fermi_level_percent": {"Sc 3d": 51, "In 5p": 23, "Pd 4d": 15, "In 5s": 1, "the rest": 11}, "states_at_the_fermi_level_per_eV_per_atom_of_its_element": {"Sc 3d": 0.73, "Pd 4d": 0.21, "In 5s": 0.02, "In 5p": 0.65}}, "ground_state": {"method": "r²SCAN", "program": "our DFT code", "energy_above_hull_meV_per_atom": 75, "magnetic_order": "none"}, "notes_on_the_results": {"notes": ["Within 1.5 eV of the Fermi level the density of states, per eV and atom and averaged over about 0.1 eV, is highest (1.38) at +1.45 eV. Within 1.5 eV of the Fermi level it is lowest (0.43) at the lower end of that range.", "The remaining notes are on the crystal's structure and ground state.", "The crystal lies 75 meV per atom above another structure of this formula, one built by analogy with a form of Lu₂Pd₂In, in space group P4/mbm."]}, "run_times": {"this_property": ["Our DFT code, r²SCAN single point with density of states (5 atoms, 10×10×10 k-mesh, 19×19×19 k-mesh for the density of states): 36 s on 16 vCPUs (Intel Xeon)."]}}